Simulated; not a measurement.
{"formula": "ZnNi(CN)4", "space_group": "P4_2/mcm", "property": "orbital make-up of the electronic states", "method": {"name": "r²SCAN, with Löwdin's projections of the states", "program": "our DFT code", "known_error": "In our tests on 61 crystals, our DFT code and VASP agreed within 0.05 eV on a centre and 1 point on a share nine times in ten, but another choice of orbitals often changes a share by 10 to 60% of itself, and typically moves a centre by 0.1 eV, or by 0.3 for an early metal's d and 0.7 for a metal's p."}, "notes": ["Our DFT code projects the states on free atoms' orbitals, made orthogonal by Löwdin's method, and our own script averages over energy, so counts and shares are approximate.", "A shell's centre is the mean energy of the middle 80% of its filled states, over all its element's atoms, and its marks are the means around their 10% and 90% points. Its count includes its share of the bonds, so a formally empty shell has one too.", "What a shell has below the lowest energy that is counted, as in the 2s bands of N, O and F, is left out, so its count can be short.", "In our tests against measurement (in arXiv:1505.05245 and arXiv:2007.11150), r²SCAN put the d states of Zn and Cd 1.6 to 3.2 eV too high.", "Energies are from the valence-band top, and states are counted down to −12 eV, or −17 for Zn 3d. A shell may have gaps between its marks, so its centre is a mean and needn't be a level. Weight in a distant band can pull a mark far out, and the centre too.", "The shares of the highest filled and the lowest empty state are means over any states that are degenerate with them. Those within 0.3 eV can differ, since a flatter band nearby can outweigh that state.", "The rest of the states lies in shells that aren't named, such as most elements' outer s, or in no orbital, as between the atoms. Most metals' empty p shells aren't projected on, so their neighbours' counts and shares take in part of that weight.", "The remaining notes are on the crystal's structure and ground state.", "The gap in r²SCAN is typically 20 to 30% too narrow, by our tests."], "values": {"filled_shells": {"Zn 3d": {"electrons_per_atom": 9.9, "centre_eV": -5.07, "lower_mark_eV": -7.1, "upper_mark_eV": -2.8}, "Ni 3d": {"electrons_per_atom": 8.6, "centre_eV": -1.29, "lower_mark_eV": -5.0, "upper_mark_eV": 0.0}, "C 2p": {"electrons_per_atom": 2.5, "centre_eV": -3.67, "lower_mark_eV": -6.4, "upper_mark_eV": -2.2}, "N 2p": {"electrons_per_atom": 3.8, "centre_eV": -3.73, "lower_mark_eV": -7.5, "upper_mark_eV": -1.7}}, "shares_within_0.3_eV_of_the_valence_band_top_percent": {"Ni 3d": 88, "C 2p": 2, "the rest": 10}, "shares_within_0.3_eV_of_the_conduction_band_bottom_percent": {"C 2p": 43, "N 2p": 36, "Ni 3d": 1, "the rest": 19}, "shares_of_the_highest_filled_state_percent": {"Ni 3d": 89, "C 2p": 2, "the rest": 9}, "shares_of_the_lowest_empty_state_percent": {"C 2p": 43, "N 2p": 33, "Ni 3d": 3, "the rest": 21}}, "structure": {"cell": {"a": 5.231, "c": 12.982}, "sites": [["Zn", "2b", 0, 0, 0.25], ["Ni", "2c", 0.5, 0.5, 0], ["C", "8o", 0.3242, 0.3242, 0.0989], ["N", "8o", 0.2108, 0.2108, 0.1603]], "relaxed_in": "r²SCAN", "starting_structure": "a calculated one from the Open Quantum Materials Database"}, "ground_state": {"method": "r²SCAN", "program": "our DFT code", "energy_above_hull_meV_per_atom": 239, "magnetic_order": "none"}, "run_times": {"this_property": ["Our DFT code, r²SCAN single point with density of states (20 atoms, 75 k-points, 605-point k-mesh for the density of states): 15 s on 16 vCPUs (AMD EPYC)."]}}